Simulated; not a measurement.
{"formula": "CrPO4", "space_group": "Pnma", "property": "orbital make-up of the electronic states", "method": {"name": "r²SCAN+U (U = 1 eV on Cr), with Löwdin's projections of the states", "program": "our DFT code", "known_error": "In our tests on eleven compounds of Cr to Ni, VASP's U, which acts on other orbitals than our DFT code's, gave the d states 1 to 9 points more of the valence edge, in one made the lowest empty state another band's, and moved the d states' centre up by up to 0.4 eV and the anion's p down by up to 0.6 in the five where those were compared, while another choice of orbitals often changes a share by 10 to 60% of itself."}, "notes": ["Our DFT code projects the states on free atoms' orbitals, made orthogonal by Löwdin's method, and our own script averages over energy, so counts and shares are approximate.", "A shell's centre is the mean energy of the middle 80% of its filled states, over all its element's atoms, and its marks are the means around their 10% and 90% points. Its count includes its share of the bonds, so a formally empty shell has one too.", "What a shell has below the lowest energy that is counted, as in the 2s bands of N, O and F, is left out, so its count can be short.", "Energies are from the valence-band top, and states are counted down to −12 eV. A shell may have gaps between its marks, so its centre is a mean and needn't be a level. Weight in a distant band can pull a mark far out, and the centre too.", "The U lowers the filled states of the shell that it acts on and raises the empty ones, so these figures depend on its size.", "The shares of the highest filled and the lowest empty state are means over any states that are degenerate with them. Those within 0.3 eV can differ, since a flatter band nearby can outweigh that state.", "The rest of the states lies in shells that aren't named, such as most elements' outer s, or in no orbital, as between the atoms. Most metals' empty p shells aren't projected on, so their neighbours' counts and shares take in part of that weight.", "The remaining notes are on the crystal's structure and ground state.", "In our tests on oxides, the gap in r²SCAN with a U missed measured ones by 0.5 eV on average, and was about as often too wide as too narrow.", "r²SCAN+U can choose the wrong magnetic order, or give one to a crystal that really has none."], "values": {"filled_shells": {"Cr 3d": {"electrons_per_atom": 4.0, "centre_eV": -2.39, "lower_mark_eV": -6.0, "upper_mark_eV": -0.4}, "P 3p": {"electrons_per_atom": 1.0, "centre_eV": -5.92, "lower_mark_eV": -7.2, "upper_mark_eV": -2.9}, "O 2p": {"electrons_per_atom": 5.0, "centre_eV": -3.71, "lower_mark_eV": -7.2, "upper_mark_eV": -1.1}}, "shares_within_0.3_eV_of_the_valence_band_top_percent": {"O 2p": 54, "Cr 3d": 43, "P 3p": 1, "the rest": 3}, "shares_within_0.3_eV_of_the_conduction_band_bottom_percent": {"Cr 3d": 72, "O 2p": 17, "P 3p": 2, "the rest": 10}, "shares_of_the_highest_filled_state_percent": {"O 2p": 57, "Cr 3d": 40, "P 3p": 1, "the rest": 3}, "shares_of_the_lowest_empty_state_percent": {"Cr 3d": 73, "O 2p": 16, "P 3p": 2, "the rest": 10}}, "structure": {"cell": {"a": 8.623, "b": 6.275, "c": 4.674}, "sites": [["Cr", "4a", 0, 0, 0], ["P", "4c", 0.1767, 0.25, 0.4776], ["O", "4c", 0.1183, 0.25, 0.7962], ["O", "4c", 0.3587, 0.25, 0.4419], ["O", "8d", 0.1228, 0.0468, 0.3364]], "relaxed_in": "r²SCAN+U (U = 1 eV on Cr)", "starting_structure": "a calculated one from the Alexandria database"}, "ground_state": {"method": "r²SCAN+U", "program": "our DFT code", "energy_above_hull_meV_per_atom": 13, "magnetic_order": "antiferromagnetic"}, "notes_on_the_results": {"notes": ["The remaining notes are on the crystal's structure and ground state.", "The crystal lies 13 meV per atom above another structure of this formula, a measured one (COD 1544344) in space group Imma."]}, "run_times": {"this_property": ["Our DFT code, r²SCAN+U single point with density of states (24 atoms, 72 k-points, 756-point k-mesh for the density of states, spin-polarised): 2.2 min on 16 vCPUs (Intel Xeon)."]}}